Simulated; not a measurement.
{"formula": "RbAgRuCl6", "space_group": "C2", "property": "band gap", "method": {"name": "HSE06, without phonons or spin–orbit coupling", "program": "dft", "known_error": "In our one test on a magnet of a 4d or 5d metal HSE06's gap was about 2 eV wider than the measured one, and in 44 magnetic insulators of 3d metals it missed by 0.7 eV on average."}, "notes": ["The least direct gap is taken within one spin.", "HSE06's band edges were sought on its k-mesh, at points where the ground state's bands lie at or near their edges, and where its own levels pointed to a narrower gap. So a place that symmetry doesn't fix is usually taken from those bands, and is only rough.", "Coordinates of k are in the reciprocal axes of the conventional cell.", "The remaining notes are on the crystal's structure and ground state.", "r²SCAN+rVV10 can choose the wrong magnetic order, or give one to a crystal that really has none."], "caution": "The crystal's structure or ground state is in some doubt; see the notes after the results.", "structure": {"cell": {"a": 13.304, "b": 11.274, "c": 6.898, "beta": 107.69}, "sites": [["Rb", "2a", 0, 0, 0], ["Rb", "2b", 0, 0.429, 0.5], ["Ag", "4c", 0.2416, 0.6269, 0.2034], ["Ru", "4c", 0.2478, 0.224, 0.2591], ["Cl", "4c", 0.1181, 0.1671, 0.4125], ["Cl", "4c", 0.1199, 0.2499, 0.942], ["Cl", "4c", 0.1221, 0.6971, 0.432], ["Cl", "4c", 0.1236, 0.7731, 0.8943], ["Cl", "4c", 0.2229, 0.4179, 0.3445], ["Cl", "4c", 0.2359, 0.5262, 0.8327]], "relaxed_in": "r²SCAN+rVV10", "starting_structure": "a calculated one from the Alexandria database"}, "values": {"band_gap_eV": 1.42, "gap_type": "indirect", "valence_top_at": "near k = (0.83, 0, 0.18)", "conduction_bottom_at": "Γ", "least_direct_gap_eV": 1.47, "least_direct_gap_at": "near k = (0.83, 0, 0.18)"}, "ground_state": {"method": "r²SCAN+rVV10", "program": "dft", "energy_above_hull_meV_per_atom": 56, "band_gap_eV": 0.2, "magnetic_order": "ferromagnetic", "kind_of_order_is_decided_in_this_method": false}, "notes_on_the_results": {"notes": ["Both edges belong to the minority spin.", "The remaining notes are on the crystal's structure and ground state.", "The crystal's relaxation began in space group P312 with 9 atoms in the primitive cell, and didn't keep that symmetry.", "The magnetic order is undecided, since an order that lay near or below parallel spins in rougher runs has no final run on this structure.", "The ground state leaves out spin–orbit coupling, which is strong on Ru, and can change or remove the moments, and with them the order and any gap."]}, "run_times": {"this_property": ["HSE06 single point with band energies (18 atoms, 18 k-points, bands at 6 k-points, spin-polarised): 62 s on 16 vCPUs (AMD EPYC)."]}}